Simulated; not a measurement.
{"formula": "YAuO3", "space_group": "Pbcm", "property": "phonon spectrum", "method": {"name": "harmonic phonons by finite displacements in r²SCAN", "program": "Our DFT code for the forces and phonopy 4.13 for the dynamical matrices, with our own scripts for the force constants, their interpolation and the sums", "known_error": "In our tests of r²SCAN, 11 of 136 crystals with a measured structure had an imaginary mode, and in 7 crystals whose lowest mode was at 20i to 73i cm⁻¹, VASP's lay within 9 cm⁻¹ of it. Those tests had phonopy's usual interpolation, and not this one, which hasn't been tested against measurement. It's least sure for the softest sound waves, which it can make too stiff or too soft, above all in layers, chains or molecules."}, "notes": ["The force constants are from frozen waves at 8 distinct wavevectors, on a superlattice that is at least 7 Å across.", "The LO–TO splitting is from Born charges and ε∞ found by perturbation theory in our DFT code with r²SCAN.", "The optical frequencies at Γ are without the shift of the longitudinal modes.", "The zone's boundary is listed only where a wave doubles the cell.", "A negative frequency is an imaginary one.", "Wavevectors q are in the reciprocal axes of the conventional cell.", "The values leave out spin–orbit coupling.", "The remaining notes are on the crystal's structure and ground state.", "In our tests on compounds of Rh, Ir, Pd, Pt or Au with oxygen or a halogen, the gap in r²SCAN was typically 30 to 50% narrower than HSE06's, which may itself be too wide."], "caution": "Some of these results are doubtful; see the notes after them.", "structure": {"cell": {"a": 3.788, "b": 12.748, "c": 5.537}, "sites": [["Y", "4d", 0.2372, 0.0765, 0.25], ["Au", "4d", 0.4426, 0.8305, 0.25], ["O", "4c", 0.2939, 0.25, 0], ["O", "8e", 0.2443, 0.5758, 0.0003]], "relaxed_in": "r²SCAN", "starting_structure": "a calculated one from the Alexandria database"}, "values": {"has_imaginary_modes": true, "most_imaginary_frequency_cm-1": -19, "most_imaginary_at": "q = (1/2, 0, 0)", "highest_frequency_cm-1": 714, "optical_frequencies_at_gamma_cm-1": [53, 67, 71, 72, 72, 78, 93, 106, 111, 121, 123, 127, 130, 139, 144, 153, 156, 173, 186, 194, 199, 211, 215, 266, 290, 291, 298, 307, 312, 313, 319, 324, 332, 376, 378, 388, 405, 410, 411, 418, 463, 476, 481, 507, 513, 580, 600, 616, 631, 643, 663, 665, 678, 684, 686, 687, 704], "highest_longitudinal_frequency_at_gamma_cm-1": 714, "frequencies_at_zone_boundary_cm-1": {"q = (1/2, 0, 0)": [-19, 65, 70, 74, 84, 95, 112, 119, 119, 121, 124, 130, 132, 140, 140, 141, 141, 144, 148, 161, 166, 192, 217, 229, 232, 244, 263, 266, 271, 285, 301, 302, 312, 313, 319, 343, 367, 373, 392, 392, 420, 428, 456, 465, 466, 467, 524, 525, 572, 591, 620, 624, 638, 664, 665, 666, 670, 681, 682, 702], "q = (0, 1/2, 0)": [33, 33, 37, 37, 57, 57, 68, 68, 98, 98, 100, 100, 124, 124, 132, 132, 142, 142, 164, 164, 194, 194, 194, 194, 212, 212, 276, 276, 291, 291, 314, 314, 326, 326, 329, 329, 377, 377, 397, 397, 410, 410, 466, 466, 479, 479, 510, 510, 588, 588, 626, 626, 664, 664, 678, 678, 686, 686, 703, 703], "q = (1/2, 1/2, 0)": [54, 54, 70, 70, 91, 91, 107, 107, 123, 123, 135, 135, 138, 138, 140, 140, 144, 144, 151, 151, 172, 172, 224, 224, 236, 236, 268, 268, 285, 285, 289, 289, 317, 317, 331, 331, 370, 370, 392, 392, 423, 423, 464, 464, 465, 465, 524, 524, 580, 580, 632, 632, 636, 636, 664, 664, 680, 680, 694, 694], "q = (0, 0, 1/2)": [76, 76, 82, 82, 94, 94, 97, 97, 114, 114, 122, 122, 132, 132, 139, 139, 156, 156, 159, 159, 193, 193, 212, 212, 229, 229, 254, 254, 296, 296, 297, 297, 340, 340, 344, 344, 372, 372, 386, 386, 400, 400, 402, 402, 493, 493, 494, 494, 606, 606, 619, 619, 667, 667, 672, 672, 684, 684, 701, 701], "q = (0, 1/2, 1/2)": [79, 79, 79, 79, 94, 94, 94, 94, 119, 119, 119, 119, 136, 136, 136, 136, 157, 157, 157, 157, 205, 205, 205, 205, 241, 241, 241, 241, 296, 296, 296, 296, 342, 342, 342, 342, 380, 380, 380, 380, 401, 401, 401, 401, 493, 493, 493, 493, 613, 613, 613, 613, 669, 669, 669, 669, 693, 693, 693, 693], "q = (1/2, 0, 1/2)": [84, 84, 87, 87, 95, 95, 98, 98, 122, 122, 137, 137, 148, 148, 155, 155, 158, 158, 159, 159, 208, 208, 221, 221, 225, 225, 235, 235, 296, 296, 299, 299, 324, 324, 325, 325, 375, 375, 377, 377, 437, 437, 440, 440, 496, 496, 496, 496, 593, 593, 612, 612, 655, 655, 667, 667, 673, 673, 674, 674], "q = (1/2, 1/2, 1/2)": [87, 87, 87, 87, 94, 94, 94, 94, 131, 131, 131, 131, 147, 147, 147, 147, 161, 161, 161, 161, 216, 216, 216, 216, 228, 228, 228, 228, 299, 299, 299, 299, 324, 324, 324, 324, 376, 376, 376, 376, 438, 438, 438, 438, 496, 496, 496, 496, 602, 602, 602, 602, 663, 663, 663, 663, 674, 674, 674, 674]}, "dispersion_cm-1": {"(ζ, 0, 0)": {"ζ = 0": [0, 0, 0, 53, 67, 71, 72, 72, 78, 93, 106, 111, 121, 123, 130, 139, 144, 144, 153, 156, 173, 186, 198, 199, 211, 215, 266, 290, 291, 298, 307, 312, 313, 324, 332, 376, 378, 388, 405, 410, 411, 414, 418, 468, 476, 481, 507, 525, 580, 600, 616, 631, 643, 663, 665, 678, 685, 687, 704, 711], "ζ = 1/4*": [38, 58, 59, 64, 77, 82, 88, 95, 105, 116, 118, 118, 125, 126, 126, 128, 152, 158, 176, 190, 190, 194, 196, 196, 197, 212, 265, 281, 282, 292, 300, 303, 305, 330, 342, 344, 368, 377, 389, 399, 429, 430, 448, 456, 469, 474, 520, 524, 578, 591, 621, 634, 634, 663, 663, 670, 671, 682, 695, 706], "ζ = 1/2": [-19, 65, 70, 74, 84, 95, 112, 119, 119, 121, 124, 130, 132, 140, 140, 141, 141, 144, 148, 161, 166, 192, 217, 229, 232, 244, 263, 266, 271, 285, 301, 302, 312, 313, 319, 343, 367, 373, 392, 392, 420, 428, 456, 465, 466, 467, 524, 525, 572, 591, 620, 624, 638, 664, 665, 666, 670, 681, 682, 702]}, "(0, ζ, 0)": {"ζ = 0": [0, 0, 0, 53, 68, 71, 72, 72, 78, 93, 106, 111, 123, 127, 127, 130, 139, 144, 156, 173, 186, 192, 194, 199, 211, 215, 266, 290, 291, 298, 311, 312, 319, 324, 332, 332, 376, 378, 388, 405, 410, 411, 463, 470, 476, 481, 507, 513, 580, 600, 616, 631, 663, 665, 677, 678, 684, 687, 703, 704], "ζ = 1/4*": [17, 19, 28, 47, 56, 66, 70, 80, 85, 89, 108, 108, 121, 126, 131, 132, 139, 144, 158, 170, 189, 193, 194, 198, 211, 214, 268, 287, 291, 291, 312, 317, 319, 326, 331, 331, 376, 377, 390, 403, 410, 411, 463, 468, 477, 481, 508, 512, 582, 595, 620, 630, 663, 664, 677, 678, 685, 687, 703, 704], "ζ = 1/2": [33, 33, 37, 37, 57, 57, 68, 68, 98, 98, 100, 100, 124, 124, 132, 132, 142, 142, 164, 164, 194, 194, 194, 194, 212, 212, 276, 276, 291, 291, 314, 314, 326, 326, 329, 329, 377, 377, 397, 397, 410, 410, 466, 466, 479, 479, 510, 510, 588, 588, 626, 626, 664, 664, 678, 678, 686, 686, 703, 703]}, "(0, 0, ζ)": {"ζ = 0": [0, 0, 0, 53, 67, 71, 72, 78, 79, 93, 106, 111, 121, 123, 127, 130, 139, 144, 153, 156, 173, 186, 194, 211, 215, 230, 266, 291, 292, 298, 307, 313, 319, 324, 330, 332, 376, 378, 388, 405, 410, 411, 418, 463, 476, 481, 507, 513, 600, 616, 631, 643, 646, 665, 678, 684, 685, 687, 704, 714], "ζ = 1/4*": [39, 41, 79, 80, 85, 85, 94, 100, 102, 105, 118, 120, 122, 135, 135, 135, 145, 146, 147, 158, 162, 166, 211, 214, 236, 236, 248, 285, 290, 294, 303, 308, 316, 335, 342, 344, 369, 371, 392, 403, 405, 405, 406, 429, 482, 484, 502, 505, 599, 617, 636, 637, 649, 658, 677, 679, 684, 688, 694, 712], "ζ = 1/2": [76, 76, 82, 82, 94, 94, 97, 97, 114, 114, 122, 122, 132, 132, 139, 139, 156, 156, 159, 159, 193, 193, 212, 212, 229, 229, 254, 254, 296, 296, 297, 297, 340, 340, 344, 344, 372, 372, 386, 386, 400, 400, 402, 402, 493, 493, 494, 494, 606, 606, 619, 619, 667, 667, 672, 672, 684, 684, 701, 701]}}, "density_of_states": {"bin_width_cm-1": 40, "percent_of_modes": [0, 5, 12, 12, 7, 7, 3, 8, 6, 6, 5, 3, 5, 1, 2, 5, 8, 5], "percent_imaginary": "<0.1"}, "mean_frequency_cm-1": null, "zero_point_energy_meV_per_atom": null, "vibrational_entropy_J_per_K_mol_atoms": null, "isochoric_heat_capacity_J_per_K_mol_atoms": null}, "ground_state": {"method": "r²SCAN", "program": "our DFT code", "energy_above_hull_meV_per_atom": 0, "magnetic_order": "none"}, "notes_on_the_results": {"notes": ["For the interpolation, each force constant, apart from the dipoles' part, which is summed by Ewald's method, is shared among its pair's periodic images, with weights that fall as the seventh power of their distance, and the shares are then adjusted to meet Born and Huang's conditions of rotational invariance and zero stress. That leaves the modes at the superlattice's own wavevectors as they were calculated.", "There are imaginary modes at 1 of the 8 wavevectors that were calculated. The lowest calculated mode is 19i cm⁻¹ at q = (1/2, 0, 0). It has 58% of its kinetic energy on O and 41% on Au. O moves furthest. So the crystal would probably distort at 0 K, unless zero-point motion prevents it. Heat can make such a structure stable, which harmonic phonons can't show.", "The sums over the modes don't count as values, since they need every mode to be real. With every imaginary mode taken as a real one of the same size, the sums over the zone give a mean frequency of 327 cm⁻¹, a zero-point energy of 60.8 meV per atom, and at 298 K an entropy of 22.3 and a heat capacity of 19.7 J/(K·mol of atoms). The lowest gap in the spectrum runs from 525 to 572 cm⁻¹.", "The dispersion's lines are in the reciprocal axes of the conventional cell, and run from Γ up to the wave that doubles the primitive cell. A point with * is interpolated, which is least sure for the lowest branches, and can make a real mode imaginary, or an imaginary one real. At ζ = 0 the longitudinal modes have their shift for that direction. On a superlattice under 10 Å across, a low mode with * can be off by half or more, as one was in our test of HfVGe."]}, "run_times": {"this_property": ["Our DFT code, r²SCAN single point (20 atoms, 64 k-points): 21 s on 4 vCPUs (AMD EPYC).", "Our DFT code, r²SCAN single point, 77 runs: from 7 s (20 atoms, 64 k-points) to 32 s (40 atoms, 32 k-points) on 16 vCPUs, summing to 28 min.", "Our DFT code, r²SCAN DFPT permittivity and Born charges with their ground state (20 atoms, 64 k-points, further k-points of its own for the field's response): 21 s on 16 vCPUs (AMD EPYC).", "phonopy, phonon spectrum and thermal properties from given force constants (20 atoms): 8 s on 4 vCPUs (Intel Xeon).", "phonopy, phonon spectrum and thermal properties from given force constants (20 atoms): 29 s on 1 vCPU (Intel Xeon).", "phonopy, phonon density of states from given force constants (20 atoms): 6 s on 1 vCPU (Intel Xeon).", "phonopy, phonon dispersion from given force constants (20 atoms): 1 s on 1 vCPU (Intel Xeon).", "Together these used 7.5 vCPU-hours."]}}